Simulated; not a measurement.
{"formula": "MgHg4S5", "space_group": "I-4m2", "property": "Raman spectrum", "method": {"name": "harmonic modes at Γ, from force constants by displacements in r²SCAN+rVV10, and Born charges and Raman tensors by perturbation theory in r²SCAN, with Placzek's formula for a powder's areas at 532 nm and 300 K, off resonance", "program": "The DFT code, with our own scripts for the modes, their symmetries and their areas", "known_error": "In our tests on 40 insulators, half of 110 measured Raman lines were met within 1.4%, and nine in ten within 7%."}, "notes": ["Strongest means of largest area. Widths aren't calculated, and a narrow line may stand taller.", "Only a few kinds of bond are examined in naming a mode's motion, so it may also stretch others.", "The values leave out spin–orbit coupling."], "caution": "Some of these results are doubtful; see the notes after them.", "values": {"lines_allowed_by_symmetry": 18, "strongest_line_cm-1": null, "strongest_line_percent_of_area": null, "strongest_line_efficiency_1e-9_per_cm_per_sr": null, "total_efficiency_1e-9_per_cm_per_sr": null, "lines": [{"frequency_cm-1": 15, "symmetry": "E", "area_percent_of_strongest": null, "kinetic_energy_and_motion": "Hg 94%"}, {"frequency_cm-1": 20, "symmetry": "E", "area_percent_of_strongest": null, "kinetic_energy_and_motion": "Hg 93%"}, {"frequency_cm-1": 24, "symmetry": "E", "area_percent_of_strongest": null, "kinetic_energy_and_motion": "Hg 92%"}, {"frequency_cm-1": 61, "symmetry": "A1", "area_percent_of_strongest": null, "kinetic_energy_and_motion": "Hg 91%"}, {"frequency_cm-1": 67, "symmetry": "E", "area_percent_of_strongest": null, "kinetic_energy_and_motion": "S 50%, Mg 40%"}, {"frequency_cm-1": 73, "symmetry": "B2", "area_percent_of_strongest": null, "kinetic_energy_and_motion": "Hg 88%"}, {"frequency_cm-1": 97, "symmetry": "A1", "area_percent_of_strongest": null, "kinetic_energy_and_motion": "Hg 99%"}, {"frequency_cm-1": 155, "symmetry": "B2", "area_percent_of_strongest": null, "kinetic_energy_and_motion": "S 62%, Hg 21%, Mg 17%"}, {"frequency_cm-1": 182, "symmetry": "E", "area_percent_of_strongest": null, "kinetic_energy_and_motion": "S 88%; stretches Hg–S"}, {"frequency_cm-1": 211, "symmetry": "E", "area_percent_of_strongest": null, "kinetic_energy_and_motion": "S 92%; stretches Hg–S"}, {"frequency_cm-1": 215, "symmetry": "B2", "area_percent_of_strongest": null, "kinetic_energy_and_motion": "S 75%, Mg 18%; stretches Hg–S"}, {"frequency_cm-1": 237, "symmetry": "E", "area_percent_of_strongest": null, "kinetic_energy_and_motion": "S 92%; stretches Hg–S"}, {"frequency_cm-1": 253, "symmetry": "E", "area_percent_of_strongest": null, "kinetic_energy_and_motion": "S 94%; stretches Hg–S"}, {"frequency_cm-1": 261, "symmetry": "A1", "area_percent_of_strongest": null, "kinetic_energy_and_motion": "S 91%; stretches Hg–S"}, {"frequency_cm-1": 275, "symmetry": "B2", "area_percent_of_strongest": null, "kinetic_energy_and_motion": "S 98%; stretches Hg–S"}, {"frequency_cm-1": 276, "symmetry": "A1", "area_percent_of_strongest": null, "kinetic_energy_and_motion": "S 99%; stretches Hg–S"}, {"frequency_cm-1": 348, "symmetry": "B2", "area_percent_of_strongest": null, "kinetic_energy_and_motion": "Mg 60%, S 40%; stretches Mg–S"}, {"frequency_cm-1": 353, "symmetry": "E", "area_percent_of_strongest": null, "kinetic_energy_and_motion": "Mg 53%, S 47%; stretches Mg–S"}], "optical_modes_by_where_symmetry_allows_them": {"Raman": "4A1", "Raman and infrared": "5B2 + 9E"}, "mean_electronic_permittivity": 8.32}, "structure": {"cell": {"a": 4.144, "c": 29.047}, "sites": [["Mg", "2a", 0, 0, 0], ["Hg", "4e", 0, 0, 0.1988], ["Hg", "4e", 0, 0, 0.4037], ["S", "2c", 0, 0.5, 0.25], ["S", "4f", 0, 0.5, 0.0448], ["S", "4f", 0, 0.5, 0.6476]], "relaxed_in": "r²SCAN+rVV10", "starting_structure": "a calculated one, made by putting other elements into a structure from the Materials Project or the Crystallography Open Database and relaxing it with the learned potential PET-OMat"}, "ground_state": {"method": "r²SCAN+rVV10", "program": "dft", "energy_above_hull_meV_per_atom": 50, "magnetic_order": "none"}, "notes_on_the_results": {"notes": ["In r²SCAN+rVV10 the least direct gap is only 0.37 eV, under our limit of 0.7 eV, below which a response of third order depends strongly on the gap, and may not be converged. So the lines' areas are unsettled, and nothing that rests on them counts as a value.", "Its lines under 50 cm⁻¹ aren't counted among the strongest, in the shares or in the efficiencies. They lie close to the laser's own line, and their areas go nearly as the inverse square of an unsure frequency. As calculated, and in percent of the strongest line above 50 cm⁻¹, those areas are under 1 at 15, under 1 at 20 and 27 at 24 cm⁻¹.", "By the unsettled areas, the line of largest area above 50 cm⁻¹, at 67 cm⁻¹ and of symmetry E, has an efficiency of 8737 × 10⁻⁹ per cm and steradian, and 55% of the area of all the transverse lines above 50 cm⁻¹. Together, they have 15744 × 10⁻⁹ per cm and steradian.", "For the three strongest lines above 50 cm⁻¹ by the unsettled areas, the sites with at least 15% of the kinetic energy are: S2 (49%) and Mg (40%) in the E line at 67 cm⁻¹; S2 (51%), Hg2 (21%) and Mg (17%) in the B2 line at 155 cm⁻¹; S3 (43%) and S1 (36%) in the E line at 182 cm⁻¹. An element's sites are numbered in the structure's order.", "With a least direct gap of only 0.37 eV in r²SCAN+rVV10, the Raman strengths are rough, and in our test a gap of 1.2 eV gave ZnO the wrong strongest line. They grow fast as a gap narrows, so any error in the gap shows in them, and a laser of 2.33 eV that is near the real gap, or above it, gives other strengths, by resonance.", "The lowest frequency is too near zero to tell whether the crystal would distort, since for such a vibration a real one under 20 cm⁻¹ can't be told from an imaginary one.", "Polar modes are given at their transverse frequencies, with only the Raman area that is scattered within about 15 cm⁻¹ of those. Their longitudinal and oblique waves scatter at other frequencies, up to 368 cm⁻¹, and are left out of the lines, the total and the shares.", "Its harmonic spectrum, by frozen waves, leaves it unsettled whether any mode is imaginary.", "The remaining notes are on the crystal's structure and ground state.", "In r²SCAN+rVV10, a gap as narrow as this crystal's is often half the real one, or less."]}, "run_times": {"this_property": ["r²SCAN+rVV10 finite-difference Γ-point phonons with their ground state (10 atoms, 243 k-points): 2.6 min on 16 vCPUs (AMD EPYC).", "r²SCAN DFPT permittivity and Born charges with their ground state (10 atoms, 243 k-points, further k-points of its own for the field's response): 5 s on one H100 GPU.", "r²SCAN DFPT Raman tensors and χ⁽²⁾ with their ground state (10 atoms, 49 k-points, 200-point k-mesh for the density and further k-points of its own for the field's response): 5.5 min on 16 vCPUs (AMD EPYC).", "Together these used 2.2 vCPU-hours and 5 s of an H100."]}}